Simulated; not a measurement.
{"material": "amorphous SiO₂/largely crystalline HfO₂ with an oxide layer of 75% Ba and 25% Po", "family": "dipole layers between amorphous silica and largely crystalline hafnia", "design": {"dopant": "Ba", "codopant": "Po", "share": 25}, "added_cations_1e14_per_cm2": {"Ba": 5.44, "Po": 1.81}, "method": "Learned potentials made this structure. NEP89 quenched the two films, and PET-MAD relaxed them, and then, with every mass set to 25 u, melted the middle of the stack at 5000 K, held it at 3200 K for 4.5 ps, cooled it to 1400 K in 9 ps and then to 100 K, and relaxed it. r²SCAN at 500 eV (PAW, Γ point, dipole correction) then relaxed it for up to 12 steps, towards 0.12 eV/Å. Atoms tagged 0 stayed where the potentials put them, and those tagged 2 moved as one body. The undoped stacks' and crystalline oxides' values were calculated beforehand in the DFT code, with the same PAW files. A threshold shift is the vacuum step of a blank, which is the same stack with a layer of HfO₂, less this stack's.", "check_against_measurements": "This method missed its check: for six elements, differences between mean shifts were 0.32 V off, where 0.25 was allowed and predicting no change gives 0.44. That supports a large change's direction, and not its size. The other quantities are unchecked. No measured shift was compared for Ba. No measured shift was compared for Po.", "limits": "There is no silicon channel, gate metal or fixed charge, and the layer was put at the interface by hand. The potentials have no explicit long-range electrostatics. PET-MAD's energies favour large dipoles more than r²SCAN's do, so it probably exaggerates differences between layers. The slab's free faces can set its gap. The melt's height is fixed by an assumed volume for each oxide, which the added thickness mostly repeats.", "note": "This is one small glass. Its step scatters from glass to glass by 0.6 to 1.2 V, depending on the layer, so only the mean of many is a prediction. A state's shares are as the DFT code divides it among the atoms, and another division would give other shares.", "zero_of_the_shifts": "The blank only adds HfO₂ to HfO₂, which should shift nothing, yet its vacuum step lies 0.26 ± 0.05 V from that of the stack with no layer, for an unknown cause. So the zero of these shifts is unsure by about that much, and those from the blank were mostly more negative than the measured ones.", "threshold_shift_of_all_cells_V": {"mean": -1.208, "standard_error": 0.083, "cells": 128, "mean_from_the_stack_with_no_layer": -0.944}, "r2SCAN": {"vacuum_step_hafnia_less_silica_eV": -0.224, "slab_gap_eV": 3.018, "highest_filled_state_shares": {"O": 0.91, "Si": 0.0, "Hf": 0.03, "Ba": 0.05, "Po": 0.0}, "lowest_empty_state_shares": {"O": 0.51, "Si": 0.0, "Hf": 0.13, "Ba": 0.05, "Po": 0.31}, "threshold_shift_V": -1.066, "largest_force_left_eV_per_angstrom": 0.107, "dopants": {"Ba": {"effective_coordination_number": 5.17, "oxygen_bond_angstrom": 2.68, "share_of_its_oxygens_on_Si": 0.52, "share_of_its_oxygens_on_Hf": 0.39}, "Po": {"effective_coordination_number": 3.79, "oxygen_bond_angstrom": 2.076, "share_of_its_oxygens_on_Si": 0.56, "share_of_its_oxygens_on_Hf": 0.22}}, "Si_O_Si_bridges": 44, "oxygens_on_one_Si": 8, "O_O_bonds": 0}, "structure_from_the_learned_potentials": {"cell_angstrom": [10.5, 10.5, 30.0], "elements": "O O O Si O Si Si Si Si O O O Si O O Si O O Si O Si O O Si O Si O Si O Si O O O O O Si O O Si O Si O O O O O O Si O O O O O O O Si O Si Si Si Si O Si O O O O O Si O O O O Hf O Hf Hf O O O O O O O O O Hf Hf O O O Hf O Hf O O O O Hf O Hf O O O Hf O Hf Hf O O O O Hf Hf Hf O Hf Hf O Hf O O O Hf Hf Hf O O O Hf O Hf O O O O O O O O Hf O O O Ba O O Po O O Po Ba O O O Ba O Ba O Ba O Ba", "tags": "101001111001011111000011000010001111110101010010000100011110101101010100221221221222211121211122222122112111212212211112111122121221112121111222111111111111111111", "positions_angstrom": [[6.517, 8.585, 11.796], [8.64, 5.703, 7.749], [2.078, 9.763, 9.379], [5.654, 4.928, 6.939], [6.681, 10.021, 9.049], [6.194, 1.04, 9.342], [3.04, 6.221, 11.453], [4.982, 8.272, 11.488], [1.595, 4.792, 9.483], [6.353, 4.644, 8.386], [8.553, 8.902, 7.631], [2.986, 5.148, 10.259], [1.719, 0.686, 8.73], [8.592, 0.317, 12.959], [7.571, 6.204, 12.205], [9.331, 10.072, 11.799], [4.389, 2.952, 12.415], [0.49, 10.407, 11.882], [2.967, 1.622, 6.161], [2.766, 3.223, 5.85], [8.082, 9.222, 9.128], [2.188, 3.916, 8.219], [7.942, 7.754, 9.883], [1.52, 1.145, 11.561], [8.873, 7.211, 5.602], [7.969, 4.474, 8.596], [9.904, 9.843, 5.59], [2.728, 4.519, 6.804], [1.357, 2.469, 12.486], [0.227, 0.651, 6.131], [0.451, 7.987, 6.972], [4.494, 1.259, 5.668], [5.194, 0.59, 13.242], [9.024, 10.091, 10.17], [8.23, 4.318, 10.164], [2.894, 8.406, 9.532], [1.418, 1.616, 10.006], [9.179, 8.4, 12.132], [8.563, 2.838, 6.208], [4.122, 8.769, 12.767], [8.208, 5.837, 6.178], [7.431, 1.862, 9.986], [2.876, 1.287, 7.755], [5.833, 4.766, 14.306], [8.455, 3.114, 7.822], [5.592, 3.574, 6.074], [2.525, 5.89, 12.901], [9.53, 8.482, 6.418], [0.432, 0.506, 7.747], [6.58, 5.996, 6.131], [1.726, 0.815, 5.469], [2.271, 7.567, 10.819], [4.114, 5.325, 7.065], [0.811, 6.047, 8.758], [7.326, 1.817, 5.793], [7.84, 7.62, 11.52], [5.074, 1.119, 10.51], [4.473, 1.401, 12.006], [4.601, 9.764, 14.017], [1.43, 6.865, 7.506], [8.133, 2.889, 10.982], [1.761, 5.754, 6.355], [0.186, 3.57, 12.085], [0.634, 4.334, 10.692], [8.563, 4.352, 5.522], [3.09, 10.086, 14.604], [5.712, 1.647, 7.906], [4.406, 8.747, 10.036], [5.797, 2.002, 6.336], [10.292, 4.312, 13.42], [2.737, 7.598, 8.136], [9.898, 2.016, 5.827], [8.183, 3.078, 22.718], [9.656, 10.078, 24.102], [2.474, 1.201, 16.91], [9.658, 3.078, 24.102], [1.819, 8.327, 22.999], [6.827, 8.342, 20.842], [0.452, 4.826, 24.47], [2.932, 6.577, 22.715], [1.606, 3.122, 18.855], [5.653, 6.579, 22.521], [8.511, 1.329, 24.531], [3.26, 4.828, 24.529], [8.181, 6.581, 22.718], [4.081, 3.036, 18.695], [5.428, 3.084, 20.348], [2.966, 8.321, 19.366], [0.452, 8.328, 24.473], [6.745, 6.608, 18.865], [5.652, 10.078, 22.521], [5.496, 10.13, 20.392], [4.27, 4.863, 20.404], [0.32, 6.68, 20.424], [0.406, 3.077, 22.514], [5.7, 1.327, 24.478], [2.934, 3.078, 22.714], [8.512, 8.33, 24.531], [4.406, 3.076, 24.105], [4.304, 1.348, 20.567], [7.07, 1.329, 23.006], [3.259, 1.328, 24.528], [4.644, 6.666, 11.475], [9.314, 10.065, 18.74], [7.071, 4.829, 23.004], [1.544, 9.898, 18.772], [5.45, 6.567, 20.397], [0.142, 10.08, 20.29], [0.403, 10.076, 22.515], [6.836, 4.84, 20.834], [0.404, 6.578, 22.516], [8.513, 4.83, 24.53], [8.077, 8.408, 19.076], [7.068, 8.329, 23.008], [1.821, 4.826, 22.999], [1.622, 1.281, 20.746], [2.927, 4.812, 18.697], [2.905, 1.415, 19.049], [8.037, 5.001, 16.88], [4.403, 10.077, 24.105], [1.598, 8.339, 20.891], [6.744, 3.037, 18.841], [1.231, 4.846, 20.842], [7.871, 4.782, 18.84], [1.82, 1.328, 22.998], [9.657, 6.578, 24.102], [9.581, 8.348, 20.547], [5.701, 4.827, 24.475], [2.95, 4.997, 16.783], [4.404, 6.576, 24.105], [5.656, 3.077, 22.52], [8.12, 1.354, 18.94], [9.349, 6.204, 19.185], [8.28, 1.565, 16.982], [3.259, 8.328, 24.527], [4.036, 10.023, 18.834], [0.452, 1.329, 24.47], [6.826, 10.095, 18.864], [1.569, 6.704, 18.827], [8.229, 8.004, 17.107], [0.328, 2.97, 20.381], [2.931, 10.078, 22.715], [8.18, 10.079, 22.718], [5.7, 8.328, 24.48], [10.259, 6.531, 16.792], [9.6, 2.494, 11.451], [9.294, 3.411, 19.218], [2.369, 9.739, 16.572], [9.594, 1.3, 20.497], [7.311, 3.16, 12.363], [5.916, 4.698, 12.335], [8.224, 3.287, 15.03], [3.008, 0.654, 11.908], [4.118, 6.775, 18.698], [5.579, 9.097, 15.067], [8.149, 10.01, 15.554], [4.323, 8.331, 20.787], [1.355, 8.302, 13.284], [0.654, 9.064, 15.721], [2.823, 3.744, 14.616], [6.818, 1.322, 20.841], [5.87, 6.702, 16.423]]}, "structure_after_r2SCAN": {"cell_angstrom": [10.5, 10.5, 30.0], "elements": "O O O Si O Si Si Si Si O O O Si O O Si O O Si O Si O O Si O Si O Si O Si O O O O O Si O O Si O Si O O O O O O Si O O O O O O O Si O Si Si Si Si O Si O O O O O Si O O O O Hf O Hf Hf O O O O O O O O O Hf Hf O O O Hf O Hf O O O O Hf O Hf O O O Hf O Hf Hf O O O O Hf Hf Hf O Hf Hf O Hf O O O Hf Hf Hf O O O Hf O Hf O O O O O O O O Hf O O O Ba O O Po O O Po Ba O O O Ba O Ba O Ba O Ba", "tags": "101001111001011111000011000010001111110101010010000100011110101101010100221221221222211121211122222122112111212212211112111122121221112121111222111111111111111111", "positions_angstrom": [[6.518, 8.604, 11.785], [8.64, 5.703, 7.749], [2.101, 9.78, 9.373], [5.654, 4.928, 6.939], [6.681, 10.021, 9.049], [6.225, 1.048, 9.323], [3.034, 6.265, 11.422], [4.988, 8.319, 11.446], [1.616, 4.807, 9.472], [6.353, 4.644, 8.386], [8.553, 8.902, 7.631], [3.015, 5.196, 10.22], [1.719, 0.686, 8.73], [8.43, 0.426, 12.694], [7.563, 6.222, 12.181], [9.314, 10.113, 11.708], [4.31, 3.096, 12.185], [0.457, 10.459, 11.873], [2.967, 1.622, 6.161], [2.766, 3.223, 5.85], [8.082, 9.222, 9.128], [2.188, 3.916, 8.219], [7.931, 7.762, 9.876], [1.471, 1.203, 11.533], [8.873, 7.211, 5.602], [7.969, 4.474, 8.596], [9.904, 9.843, 5.59], [2.728, 4.519, 6.804], [1.332, 2.514, 12.482], [0.227, 0.651, 6.131], [0.451, 7.987, 6.972], [4.494, 1.259, 5.668], [5.107, 0.773, 13.152], [9.1, 10.078, 10.073], [8.217, 4.318, 10.161], [2.918, 8.428, 9.506], [1.335, 1.639, 9.967], [9.167, 8.453, 12.106], [8.563, 2.838, 6.208], [4.092, 8.888, 12.651], [8.208, 5.837, 6.178], [7.482, 1.847, 9.946], [2.876, 1.287, 7.755], [5.636, 4.865, 14.064], [8.455, 3.114, 7.822], [5.592, 3.574, 6.074], [2.5, 5.934, 12.854], [9.53, 8.482, 6.418], [0.432, 0.506, 7.747], [6.58, 5.996, 6.131], [1.726, 0.815, 5.469], [2.279, 7.603, 10.78], [4.114, 5.325, 7.065], [0.811, 6.047, 8.758], [7.326, 1.817, 5.793], [7.838, 7.638, 11.512], [5.08, 1.165, 10.44], [4.416, 1.526, 11.876], [4.441, 9.959, 13.878], [1.43, 6.865, 7.506], [8.119, 2.881, 10.982], [1.761, 5.754, 6.355], [0.192, 3.643, 12.074], [0.66, 4.364, 10.676], [8.563, 4.352, 5.522], [2.891, 10.258, 14.321], [5.712, 1.647, 7.906], [4.445, 8.736, 9.965], [5.797, 2.002, 6.336], [10.317, 4.461, 13.363], [2.737, 7.598, 8.136], [9.898, 2.016, 5.827], [7.863, 3.469, 22.271], [9.337, 10.468, 23.655], [2.179, 1.56, 16.45], [9.339, 3.468, 23.655], [1.5, 8.718, 22.552], [6.501, 8.728, 20.395], [0.133, 5.216, 24.023], [2.613, 6.968, 22.268], [1.234, 3.45, 18.401], [5.334, 6.97, 22.074], [8.192, 1.719, 24.084], [2.94, 5.218, 24.082], [7.861, 6.971, 22.271], [3.718, 3.455, 18.238], [5.09, 3.478, 19.906], [2.658, 8.705, 18.952], [0.132, 8.718, 24.026], [6.43, 6.982, 18.446], [5.332, 10.468, 22.074], [5.183, 10.511, 19.942], [3.936, 5.24, 20.007], [0.002, 7.077, 19.994], [0.086, 3.467, 22.067], [5.381, 1.718, 24.03], [2.615, 3.468, 22.267], [8.192, 8.72, 24.084], [4.086, 3.467, 23.658], [3.979, 1.74, 20.107], [6.75, 1.719, 22.559], [2.939, 1.719, 24.081], [4.637, 6.712, 11.479], [8.992, 10.454, 18.327], [6.751, 5.219, 22.557], [1.226, 10.329, 18.349], [5.12, 6.947, 19.966], [-0.178, 10.461, 19.871], [0.084, 10.467, 22.068], [6.502, 5.217, 20.391], [0.084, 6.968, 22.069], [8.193, 5.221, 24.083], [7.763, 8.783, 18.655], [6.748, 8.719, 22.561], [1.502, 5.216, 22.552], [1.301, 1.67, 20.315], [2.514, 5.199, 18.381], [2.574, 1.804, 18.625], [7.76, 5.373, 16.503], [4.084, 10.468, 23.658], [1.277, 8.747, 20.454], [6.39, 3.422, 18.39], [0.984, 5.23, 20.327], [7.542, 5.151, 18.453], [1.501, 1.718, 22.551], [9.337, 6.968, 23.655], [9.262, 8.72, 20.102], [5.381, 5.217, 24.028], [2.378, 5.405, 16.459], [4.084, 6.967, 23.658], [5.336, 3.467, 22.073], [7.809, 1.741, 18.573], [9.043, 6.512, 18.808], [8.03, 1.938, 16.632], [2.939, 8.718, 24.08], [3.712, 10.405, 18.394], [0.132, 1.719, 24.023], [6.505, 10.462, 18.414], [1.216, 7.165, 18.392], [7.998, 8.314, 16.725], [-0.002, 3.338, 19.959], [2.612, 10.468, 22.268], [7.861, 10.469, 22.271], [5.38, 8.718, 24.033], [9.992, 6.787, 16.391], [9.592, 2.573, 11.478], [8.937, 3.754, 18.835], [2.021, 10.092, 16.246], [9.276, 1.67, 20.108], [7.198, 3.155, 12.285], [5.853, 4.711, 12.143], [8.145, 3.596, 14.83], [2.984, 0.746, 11.755], [3.773, 7.128, 18.303], [5.38, 9.354, 14.987], [7.983, 10.337, 15.283], [4.005, 8.717, 20.363], [1.266, 8.266, 13.194], [0.34, 9.456, 15.365], [2.748, 3.784, 14.643], [6.49, 1.71, 20.389], [5.65, 6.976, 16.0]]}, "run_times": ["melt and quench of 2 cells with the learned potential PET-MAD, 64 runs (162 atoms): 1,970 to 12,846 s each on 4 vCPUs (AMD EPYC, Intel Xeon).", "r²SCAN relaxation, 128 runs (162 atoms): 371 to 2,532 s each on 16 vCPUs (AMD EPYC, Intel Xeon).", "HSE06 single point, 4 runs (162 atoms): 584 to 1,464 s each on 16 vCPUs (AMD EPYC, Intel Xeon)."]}